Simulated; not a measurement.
{"material": "amorphous Sn₃₆In₃₅Zr₁₇Zn₁₂ oxide", "nominal_atomic_percent": {"In": 12.94, "O": 63.03, "Sn": 13.31, "Zn": 4.44, "Zr": 6.28}, "how_its_cells_were_made": "The learned potential PET-MAD-S 1.6 cooled 6 melts of about 99 atoms (starting temperature 3500 to 4300 K) at 77 to 96 K/ps, with its pressure corrected to DFT's, to 45% of their starting temperature, and then to 300 K in a few ps. VASP, in r²SCAN+rVV10 without spin, then relaxed each glass's atoms and volume at 0 K. Springs kept the hot anions from pairing. So fast a quench leaves more disorder than a real glass has, and the composition may really crystallise or unmix.", "cell": "Number 1 of 6. One cell's values scatter about the glass's.", "atoms_in_the_cell": {"In": 12, "O": 61, "Sn": 13, "Zn": 5, "Zr": 6}, "structure": {"method": "A learned potential's quench, last relaxed in r²SCAN+rVV10 by our DFT code.", "cubic_cell_side_angstrom": 10.755, "positions_angstrom": {"In": [[2.57, 1.17, 1.11], [10.03, 3.52, 7.79], [10.41, 9.61, 4.27], [4.37, 6.63, 2.02], [8.08, 0.59, 9.17], [7.91, 1.5, 5.99], [10.46, 2.78, 0.25], [7.9, 4.19, 2.28], [2.09, 5.13, 10.12], [4.95, 10.66, 8.01], [10.49, 10.3, 0.58], [7.63, 5.13, 9.93]], "O": [[3.02, 6.85, 6.26], [6.31, 8.44, 4.96], [10.75, 7.05, 8.35], [6.2, 4.43, 8.6], [8.27, 6.94, 10.7], [9.77, 0.76, 5.14], [5.29, 7.58, 0.19], [2.91, 6.63, 8.93], [4.13, 10.25, 10.11], [0.63, 3.82, 9.42], [9.81, 10.63, 2.55], [3.6, 3.89, 6.01], [0.97, 4.48, 6.76], [1.96, 9.11, 9.05], [4.08, 8.48, 3.25], [0.86, 5.45, 1.1], [6.97, 10.74, 7.19], [5.55, 5.99, 6.53], [0.44, 7.11, 5.79], [1.66, 10.13, 1.39], [4.17, 9.68, 5.71], [4.24, 2.18, 0.24], [8.36, 2.3, 8.06], [4.72, 8.55, 8.05], [3.54, 3.03, 2.97], [3.12, 0.92, 7.5], [9.07, 2.6, 3.01], [0.54, 1.78, 7.59], [3.54, 4.82, 1.0], [2.77, 7.61, 0.91], [7.0, 0.63, 4.18], [8.72, 5.19, 7.93], [0.65, 4.28, 3.96], [6.37, 4.64, 0.8], [5.96, 3.97, 3.38], [6.36, 6.92, 2.53], [8.58, 8.27, 2.3], [9.01, 1.16, 0.4], [1.65, 1.99, 5.23], [6.59, 1.94, 1.54], [1.71, 9.97, 4.09], [6.27, 2.93, 5.98], [1.22, 2.67, 1.69], [8.01, 6.01, 5.5], [1.05, 1.05, 10.28], [7.1, 9.84, 10.39], [4.29, 1.09, 4.76], [10.44, 8.29, 0.23], [3.37, 3.89, 8.72], [0.43, 7.85, 2.94], [8.22, 7.96, 7.78], [9.05, 4.29, 0.47], [9.89, 10.19, 9.05], [4.25, 0.27, 2.13], [8.93, 5.82, 2.96], [5.97, 1.28, 9.32], [8.96, 8.45, 5.16], [6.56, 9.98, 2.08], [1.2, 9.77, 6.72], [9.11, 3.36, 5.78], [2.84, 5.92, 3.46]], "Sn": [[7.79, 7.26, 3.9], [2.2, 8.67, 2.56], [9.46, 6.8, 6.73], [2.54, 0.21, 5.6], [1.99, 4.38, 2.47], [1.0, 0.08, 8.5], [4.77, 7.8, 6.14], [10.52, 2.57, 4.55], [4.72, 3.02, 4.67], [3.67, 8.3, 9.95], [7.05, 8.23, 0.95], [8.11, 0.87, 2.46], [5.02, 3.43, 1.59]], "Zn": [[1.61, 5.67, 5.11], [7.6, 9.15, 6.42], [5.05, 2.99, 9.24], [4.01, 5.35, 7.54], [9.38, 8.19, 9.34]], "Zr": [[10.1, 6.82, 1.52], [5.22, 10.23, 3.77], [2.17, 3.02, 7.23], [7.07, 4.61, 6.74], [1.61, 7.77, 7.48], [5.59, 0.35, 0.5]]}}, "density": {"method": "The volume that VASP's r²SCAN+rVV10 gave after the learned potential's quench.", "known_error": "It was 4% from the measured density (root mean square) in 45 oxide glasses and dense films.", "g_per_cm3": 6.37}, "thermal_conductivity": {"method": "Calculated by the harmonic theory of Allen and Feldman, in r²SCAN+rVV10 without spin, by our plane-wave PAW DFT code. That relaxed the cell's atoms again at its volume, to 0.003 eV/Å, and found its force constants by perturbation theory, at 500 eV and Γ. They were interpolated to 4×4×4 wavevectors, with the long-ranged forces of the Born charges. A mode's diffusivity sums its couplings to the others by the heat flux, and we gave that sum's delta function a Gaussian's standard deviation of 1.1 meV, which is four spacings of the lower half of the modes. The modes have Bose–Einstein statistics, and the structure is frozen at every temperature. Anharmonicity, the long free paths of sound waves, any electrons' heat and a film's interfaces are left out.", "known_error": "It usually reads low, and it failed its check on films. For about 55 bulk oxide glasses at room temperature, it gave a median 0.8 of the measured value, and 0.65 to 1.1 for eight in ten. About a quarter of those were measured as diffusivities, which we multiplied by our own heat capacities. For 19 oxide and nitride films the median was 0.8 too, but that range was 0.5 to 1.6, and it predicted the changes between one laboratory's films no better than assuming none. In–Zn and In–Ga–Zn oxides read 0.45 to 0.75, and no oxide of Hf or Zr could be checked. Other temperatures are nearly unchecked, and the cold values can be much lower still, as Si₃N₄'s was at 100 K.", "at_300_k_w_per_m_k": 0.833, "along_x_y_and_z_at_300_k_w_per_m_k": [0.893, 0.791, 0.814], "by_temperature_w_per_m_k": {"100 K": 0.446, "150 K": 0.598, "200 K": 0.706, "250 K": 0.781, "300 K": 0.833, "400 K": 0.896, "500 K": 0.931, "600 K": 0.951}}, "dielectric_response": {"method": "Perturbation theory in r²SCAN+rVV10 by our DFT code, on a shifted 2×2×2 mesh, with the ions' part from the harmonic modes at Γ. One soft mode can dominate that part in a cell.", "known_error": "These weren't themselves checked against measurements. In 356 oxide cells both constants were a median 2% above those of a method in VASP, whose static constant erred by about 25% against measured oxides. That one was 1.6 to 1.8 times too high for five of nine films with much La or Zr, and only 0.4 to 0.6 of the four highest measured constants, those of Nb₂O₅, SrTa₂O₆, LaLuO₃ and a bismuth borate.", "electronic_dielectric_constant": 4.32, "static_dielectric_constant": 15.6, "mean_born_charges_e": {"In": 3.34, "O": -2.18, "Sn": 4.06, "Zn": 2.24, "Zr": 4.87}}, "run_times": ["r²SCAN+rVV10 relaxation, perturbation theory with a field and Allen–Feldman sums in our DFT code (97 atoms): 662 s on 16 vCPUs (AMD EPYC)."]}